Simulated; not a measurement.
{"formula": "NbVMo", "space_group": "Imma", "property": "electric field gradients and quadrupole couplings", "method": {"name": "r²SCAN", "program": "dft", "known_error": "In our tests on 74 crystals, 83 quadrupole couplings of various elements lay typically 10% from the measured ones, and within 25% four times in five, though small ones can be far off."}, "notes": ["The gradients are for atoms at rest. Vzz is the tensor's principal value of largest size. A coupling is the size of eQVzz/h, for the isotope's tabulated quadrupole moment Q (Stone, IAEA, INDC(NDS)-0833, 2021)."], "caution": "Some of these results are doubtful; see the notes after them.", "values": {"sites": {"Nb": {"Vzz_1e21_V_per_m2": -0.35, "asymmetry": 0.82, "Vzz_axis": "along a", "isotope": "93Nb", "quadrupole_coupling_size_MHz": 2.73, "highest_NQR_line_MHz": 0.43}, "V": {"Vzz_1e21_V_per_m2": 0.73, "asymmetry": 0.67, "isotope": "51V", "quadrupole_coupling_size_MHz": 0.917, "highest_NQR_line_MHz": 0.187}, "Mo": {"Vzz_1e21_V_per_m2": 6.27, "asymmetry": 0.21, "isotope": "95Mo", "quadrupole_coupling_size_MHz": 3.34, "highest_NQR_line_MHz": 0.992}}}, "structure": {"cell": {"a": 5.148, "b": 5.167, "c": 7.26}, "sites": [["Nb", "4e", 0, 0.25, 0.6254], ["V", "4a", 0, 0, 0], ["Mo", "4c", 0.25, 0.25, 0.25]], "relaxed_in": "r²SCAN", "starting_structure": "a guess, made by putting other elements into another crystal's structure, and relaxing or resizing it with learned potentials"}, "ground_state": {"method": "r²SCAN", "program": "dft", "energy_above_hull_meV_per_atom": 38, "magnetic_order": "none"}, "notes_on_the_results": {"notes": ["By Löwdin's projections, Nb's d orbitals hold 4.19 electrons, and dxy + dx²−y² − (dxz + dyz)/2 − dz² is −0.04, with z along the axis of Vzz. These counts move charge from anions to cations, so they compare only between sites with like neighbours, and to about 0.03 electron. A positive imbalance makes Vzz more positive, but uneven p orbitals, which aren't counted, often outweigh it.", "At V and Mo, a coarser mesh of k-points may change the gradient by up to a quarter, or by 0.04 × 10²¹ V/m² where it is small.", "Where the asymmetry is near 1, Vzz's sign and axis say little."]}, "run_times": {"this_property": ["r²SCAN single point with electric field gradients (6 atoms, 16×16×16 k-mesh): 19 s on 16 vCPUs (Intel Xeon).", "r²SCAN single point with electric field gradients (6 atoms, 2,000 k-points): 24 s on 4 vCPUs (Intel Xeon).", "r²SCAN single point (6 atoms, 10×10×10 k-mesh): 16 s on 4 vCPUs (Intel Xeon).", "Together these used 7.7 vCPU-minutes."]}}